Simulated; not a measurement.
{"formula": "C10H20O2", "space_group": "P2_1", "property": "Bader charges", "method": {"name": "r²SCAN+rVV10, with Bader's analysis of the density", "program": "our DFT code", "known_error": "In our tests on over 100 crystals, our DFT code's and VASP's mean charges of an element differed by 0.01 e in the median, and by about 0.3 e at most, in perchlorates, where our DFT code's match a calculation with all the electrons."}, "notes": ["Sites are numbered by element in the order of the structure's list, and are given only where an element's atoms differ by 0.05 e or more.", "A Bader charge is not an oxidation state: in a salt it's usually smaller, and in an alloy it also counts how the atoms share the space.", "Our own script averages the atoms' charges, and gives any maximum of the density on a bond between two like atoms of a non-metal or metalloid to those atoms.", "The remaining notes are on the crystal's structure and ground state.", "In a crystal of molecules, the gap in r²SCAN+rVV10 was typically 35 to 45% narrower than by G₀W₀ in our tests."], "structure": {"cell": {"a": 8.284, "b": 6.473, "c": 9.412, "beta": 107.88}, "sites": [["C", "2a", -0.0076, -0.0008, 0.2245], ["C", "2a", 0.1143, 0.2138, 0.4527], ["C", "2a", 0.1562, 0.0764, 0.3369], ["C", "2a", 0.2509, 0.4103, 0.2362], ["C", "2a", 0.2762, 0.178, 0.2598], ["C", "2a", 0.3273, 0.0487, 0.8386], ["C", "2a", 0.3699, 0.5, 0.1569], ["C", "2a", 0.4155, 0.727, 0.7303], ["C", "2a", 0.4442, 0.9586, 0.7577], ["C", "2a", 0.4626, 0.1345, 0.3452], ["H", "2a", 0.017, 0.3862, 0.9764], ["H", "2a", 0.0765, 0.6277, 0.8429], ["H", "2a", 0.0455, 0.1269, 0.5152], ["H", "2a", 0.0347, 0.3432, 0.3982], ["H", "2a", 0.089, 0.4313, 0.7153], ["H", "2a", 0.0576, 0.6004, 0.1522], ["H", "2a", 0.2214, 0.9375, 0.3942], ["H", "2a", 0.1939, 0.0216, 0.7777], ["H", "2a", 0.2282, 0.2768, 0.5334], ["H", "2a", 0.2492, 0.1075, 0.1487], ["H", "2a", 0.2777, 0.4862, 0.3457], ["H", "2a", 0.284, 0.6987, 0.6625], ["H", "2a", 0.3461, 0.2153, 0.8548], ["H", "2a", 0.3521, 0.9774, 0.9488], ["H", "2a", 0.3389, 0.4305, 0.0453], ["H", "2a", 0.3465, 0.6665, 0.1412], ["H", "2a", 0.4164, 0.0337, 0.6481], ["H", "2a", 0.4326, 0.6499, 0.8379], ["H", "2a", 0.4811, 0.967, 0.3575], ["H", "2a", 0.4918, 0.1972, 0.4588], ["O", "2a", 0.0284, 0.8456, 0.1302], ["O", "2a", 0.0776, 0.4489, 0.1531]], "relaxed_in": "r²SCAN+rVV10", "starting_structure": "a measured one from the Crystallography Open Database"}, "values": {"mean_charges_e": {"C": 0.12, "H": 0.06, "O": -1.21}, "charges_of_unlike_sites_e": {"C1": 0.51, "C2": -0.03, "C3": 0.06, "C4": 0.51, "C5": 0.04, "C6": -0.02, "C7": 0.0, "C8": 0.02, "C9": 0.06, "C10": 0.02, "H1": 0.64, "H2": 0.04, "H3": 0.0, "H4": 0.01, "H5": 0.0, "H6": 0.64, "H7": -0.02, "H8": 0.02, "H9": 0.0, "H10": 0.01, "H11": -0.01, "H12": -0.01, "H13": -0.01, "H14": -0.01, "H15": -0.01, "H16": 0.0, "H17": -0.02, "H18": -0.01, "H19": -0.01, "H20": -0.02}, "mean_basin_volumes_Å3": {"C": 7.8, "H": 6.5, "O": 15.2}}, "ground_state": {"method": "r²SCAN+rVV10", "program": "our DFT code", "energy_above_hull_meV_per_atom": 76, "magnetic_order": "none"}, "notes_on_the_results": {"notes": ["The remaining notes are on the crystal's structure and ground state.", "Its volume ends 8% smaller than in the measured structure from which it began. The calculation leaves out thermal and zero-point expansion."]}, "run_times": {"this_property": ["Our DFT code, r²SCAN+rVV10 single point with Bader charges (64 atoms, 90 k-points): 34 s on 16 vCPUs (Intel Xeon)."]}}